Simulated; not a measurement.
{"formula": "LaPtSb", "space_group": "P6_3/mmc", "property": "electric field gradients and quadrupole couplings", "method": {"name": "r²SCAN+rVV10", "program": "dft", "known_error": "These runs use's own PAW data, which differ from the ground state's."}, "notes": ["The gradients are for atoms at rest. Vzz is the tensor's principal value of largest size. A coupling is the size of eQVzz/h, for the isotope's tabulated quadrupole moment Q (Stone, IAEA, INDC(NDS)-0833, 2021). A site's number counts its element's sites in the structure's order.", "Spin–orbit coupling is left out, which can move the gradients at and beside Pt and Sb. In our tests it moved some heavy elements' by next to nothing, and Bi's in Bi₂Se₃ by over half.", "We haven't compared a gradient at Pt with measurement, so the known error doesn't cover it."], "caution": "Some of these results are doubtful; see the notes after them.", "values": {"sites": {"La1": {"Vzz_1e21_V_per_m2": 0.76, "asymmetry": 0.0, "isotope": "139La", "quadrupole_coupling_size_MHz": 3.8, "highest_NQR_line_MHz": 0.814}, "La2": {"Vzz_1e21_V_per_m2": -2.18, "asymmetry": 0.0, "isotope": "139La", "quadrupole_coupling_size_MHz": 10.9, "highest_NQR_line_MHz": 2.33}, "Pt": {"Vzz_1e21_V_per_m2": 37.2, "asymmetry": 0.0, "Vzz_axis": "along c"}, "Sb": {"Vzz_1e21_V_per_m2": -14.5, "asymmetry": 0.0, "isotope": "121Sb", "quadrupole_coupling_size_MHz": 191, "highest_NQR_line_MHz": 57.3}}}, "structure": {"cell": {"a": 4.573, "c": 16.656}, "sites": [["La", "2a", 0, 0, 0], ["La", "2b", 0, 0, 0.25], ["Pt", "4f", "1/3", "2/3", 0.1324], ["Sb", "4f", "1/3", "2/3", 0.6202]], "relaxed_in": "r²SCAN+rVV10", "starting_structure": "a calculated one from the Alexandria database"}, "ground_state": {"method": "r²SCAN+rVV10", "program": "dft", "energy_above_hull_meV_per_atom": 0, "magnetic_order": "none"}, "notes_on_the_results": {"notes": ["By Löwdin's projections in the DFT code, Pt's d orbitals hold 9.12 electrons, and dxy + dx²−y² − (dxz + dyz)/2 − dz² is −0.10, with z along the axis of Vzz. These counts move charge from anions to cations, so they compare only between sites with like neighbours, and to about 0.03 electron. A positive imbalance makes Vzz more positive, but uneven p orbitals, which aren't counted, often outweigh it.", "The gradient at Pt is what is left of large parts that cancel.", "At La1, La2 and Sb, a coarser mesh of k-points may change the gradient by up to a quarter, or by 0.04 × 10²¹ V/m² where it is small."]}, "run_times": {"this_property": ["r²SCAN+rVV10 single point with electric field gradients (12 atoms, 784 k-points): 77 s on 4 vCPUs (Intel Xeon).", "r²SCAN+rVV10 single point with electric field gradients on a coarser k-mesh as a check (12 atoms, 363 k-points): 23 s on 4 vCPUs (Intel Xeon).", "r²SCAN+rVV10 single point (12 atoms, 363 k-points): 49 s on 4 vCPUs (Intel Xeon).", "Together these used 9.9 vCPU-minutes."]}}